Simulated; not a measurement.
{"material": "amorphous SiO₂/largely crystalline HfO₂ with an oxide layer of 75% Na and 25% Ta", "family": "dipole layers between amorphous silica and largely crystalline hafnia", "design": {"dopant": "Na", "codopant": "Ta", "share": 25}, "added_cations_1e14_per_cm2": {"Na": 5.44, "Ta": 1.81}, "method": "Learned potentials made this structure. NEP89 quenched the two films, and PET-MAD relaxed them, and then, with every mass set to 25 u, melted the middle of the stack at 5000 K, held it at 3200 K for 4.5 ps, cooled it to 1400 K in 9 ps and then to 100 K, and relaxed it. r²SCAN at 500 eV (PAW, Γ point, dipole correction) then relaxed it for up to 12 steps, towards 0.12 eV/Å. Atoms tagged 0 stayed where the potentials put them, and those tagged 2 moved as one body. The undoped stacks' and crystalline oxides' values were calculated beforehand in the DFT code, with the same PAW files. A threshold shift is the vacuum step of a blank, which is the same stack with a layer of HfO₂, less this stack's.", "check_against_measurements": "This method missed its check: for six elements, differences between mean shifts were 0.32 V off, where 0.25 was allowed and predicting no change gives 0.44. That supports a large change's direction, and not its size. The other quantities are unchecked. No measured shift was compared for Na.", "limits": "There is no silicon channel, gate metal or fixed charge, and the layer was put at the interface by hand. The potentials have no explicit long-range electrostatics. PET-MAD's energies favour large dipoles more than r²SCAN's do, so it probably exaggerates differences between layers. The slab's free faces can set its gap. The melt's height is fixed by an assumed volume for each oxide, which the added thickness mostly repeats.", "note": "This is one small glass. Its step scatters from glass to glass by 0.6 to 1.2 V, depending on the layer, so only the mean of many is a prediction. A state's shares are as the DFT code divides it among the atoms, and another division would give other shares.", "zero_of_the_shifts": "The blank only adds HfO₂ to HfO₂, which should shift nothing, yet its vacuum step lies 0.26 ± 0.05 V from that of the stack with no layer, for an unknown cause. So the zero of these shifts is unsure by about that much, and those from the blank were mostly more negative than the measured ones.", "threshold_shift_of_all_cells_V": {"mean": -1.334, "standard_error": 0.088, "cells": 127, "mean_from_the_stack_with_no_layer": -1.066}, "r2SCAN": {"vacuum_step_hafnia_less_silica_eV": -0.836, "slab_gap_eV": 4.113, "highest_filled_state_shares": {"O": 0.93, "Si": 0.05, "Hf": 0.0, "Na": 0.01, "Ta": 0.01}, "lowest_empty_state_shares": {"O": 0.39, "Si": 0.0, "Hf": 0.6, "Na": 0.0, "Ta": 0.01}, "threshold_shift_V": -0.132, "largest_force_left_eV_per_angstrom": 0.064, "dopants": {"Na": {"effective_coordination_number": 4.18, "oxygen_bond_angstrom": 2.344, "share_of_its_oxygens_on_Si": 0.5, "share_of_its_oxygens_on_Hf": 0.44}, "Ta": {"effective_coordination_number": 4.6, "oxygen_bond_angstrom": 1.917, "share_of_its_oxygens_on_Si": 0.1, "share_of_its_oxygens_on_Hf": 0.6}}, "Si_O_Si_bridges": 44, "oxygens_on_one_Si": 8, "O_O_bonds": 0}, "structure_from_the_learned_potentials": {"cell_angstrom": [10.5, 10.5, 29.0], "elements": "O O O Si O O Si O O Si Si Si O O Si Si O Si O Si O Si Si Si O O Si O Si O O O Si Si O O Si O O Si O O Si O O O O O O O O O O Si O Si Si O O Si O O O O O O O O Si O O O O Hf Hf O O O O O O O O Hf Hf O O Hf O O O Hf O O O O Hf Hf O O O O Hf O Hf O O O Hf O Hf Hf O O O O O Hf Hf Hf O O O Hf Hf O O Hf O Hf O O O Hf O Hf O O O O Hf O Hf O Na O O O O Ta Na Na O Ta Na Na O O Na O", "tags": "0110111100111100010000100000110111010111101111010000110011100111100010102121122122212112121111111122221112222122121112211221221112222211211222111111111111111111", "positions_angstrom": [[9.99, 1.163, 5.587], [7.515, 1.188, 11.107], [5.142, 10.31, 13.354], [6.334, 0.602, 7.377], [10.345, 8.225, 9.499], [10.142, 7.224, 11.838], [8.229, 2.63, 11.348], [0.635, 9.66, 11.511], [8.33, 4.993, 8.079], [7.31, 4.896, 9.344], [10.439, 1.671, 9.523], [4.416, 8.724, 10.099], [8.412, 9.188, 10.967], [1.371, 5.396, 10.733], [10.016, 8.405, 7.968], [2.273, 7.023, 7.197], [2.165, 5.665, 6.299], [2.023, 6.637, 14.713], [5.89, 4.426, 8.663], [10.462, 2.546, 6.376], [2.137, 4.033, 8.368], [7.879, 7.685, 6.154], [5.154, 5.828, 10.961], [8.198, 4.75, 6.463], [9.816, 9.944, 7.467], [5.176, 10.099, 6.825], [4.969, 8.501, 7.047], [7.59, 0.715, 6.358], [5.732, 3.358, 12.922], [6.666, 6.076, 10.274], [8.616, 7.689, 7.591], [7.439, 3.17, 12.719], [0.751, 5.984, 12.164], [9.988, 8.602, 11.011], [2.608, 6.528, 8.722], [7.846, 3.79, 10.317], [9.007, 10.452, 6.142], [10.455, 4.907, 12.971], [3.926, 5.009, 10.282], [7.959, 0.025, 10.068], [2.987, 0.481, 11.908], [3.49, 7.952, 6.602], [4.743, 7.416, 16.251], [2.339, 0.18, 17.978], [9.388, 0.471, 9.519], [5.51, 4.906, 12.275], [8.546, 9.016, 5.39], [9.832, 2.495, 10.866], [6.987, 0.029, 8.742], [0.841, 7.789, 7.246], [8.214, 6.169, 5.62], [1.482, 3.083, 6.015], [4.654, 7.414, 11.134], [4.646, 0.543, 12.057], [6.249, 7.796, 6.309], [5.566, 3.624, 7.264], [2.469, 5.171, 9.566], [5.681, 8.496, 15.583], [1.407, 1.06, 9.872], [2.477, 4.132, 6.784], [10.492, 2.224, 7.959], [5.062, 2.151, 12.021], [5.139, 10.05, 10.752], [2.833, 9.182, 10.037], [4.71, 7.791, 17.877], [5.664, 2.043, 7.577], [4.088, 3.887, 6.636], [4.992, 8.235, 8.636], [1.962, 10.35, 10.827], [6.736, 4.058, 6.216], [3.33, 7.453, 15.328], [9.41, 3.754, 6.033], [3.602, 0.355, 21.596], [9.269, 3.697, 19.476], [2.19, 5.612, 22.081], [4.982, 2.243, 19.887], [10.352, 9.11, 19.99], [8.81, 2.113, 23.561], [8.812, 9.109, 23.562], [2.427, 5.55, 20.012], [1.074, 0.362, 21.796], [6.326, 3.863, 21.796], [0.753, 9.113, 23.608], [6.518, 5.424, 18.069], [10.106, 0.361, 23.188], [0.383, 3.673, 18.135], [7.728, 9.06, 19.866], [2.191, 9.112, 22.081], [5.18, 3.563, 17.664], [8.811, 5.613, 23.563], [2.634, 2.436, 16.407], [0.925, 5.628, 17.987], [8.233, 6.776, 14.624], [10.223, 1.891, 19.56], [7.594, 5.734, 19.91], [5.206, 5.82, 16.361], [8.88, 7.341, 19.459], [1.098, 1.844, 17.628], [8.854, 7.356, 21.604], [3.56, 9.109, 23.554], [8.854, 0.357, 21.605], [0.752, 2.113, 23.609], [1.145, 9.06, 18.495], [5.005, 5.58, 19.444], [3.624, 7.154, 19.452], [6.326, 0.364, 21.796], [3.601, 3.859, 21.598], [1.073, 3.862, 21.793], [4.854, 7.362, 23.183], [10.065, 5.472, 16.498], [7.442, 9.113, 22.089], [2.189, 2.113, 22.081], [5.086, 3.398, 14.408], [6.0, 2.112, 23.609], [10.222, 7.653, 17.894], [7.812, 6.944, 17.579], [10.138, 5.614, 19.564], [4.853, 0.361, 23.181], [10.106, 3.861, 23.187], [9.086, 0.241, 19.538], [7.882, 0.652, 17.836], [1.076, 7.361, 21.795], [6.327, 7.363, 21.798], [3.743, 3.916, 19.415], [4.854, 3.861, 23.182], [6.001, 5.611, 23.61], [5.185, 0.46, 18.078], [3.796, 3.994, 16.014], [2.836, 4.69, 17.753], [7.441, 2.113, 22.088], [3.559, 2.11, 23.552], [3.561, 5.613, 23.553], [0.754, 5.611, 23.608], [10.106, 7.361, 23.187], [2.294, 5.102, 15.176], [6.374, 2.061, 18.46], [3.603, 7.357, 21.596], [2.787, 9.104, 19.924], [2.467, 2.2, 19.659], [8.851, 3.86, 21.605], [7.441, 5.612, 22.09], [6.0, 9.114, 23.609], [3.707, 0.567, 19.427], [9.055, 9.178, 15.753], [7.175, 9.224, 14.086], [10.343, 0.016, 17.807], [7.718, 2.027, 20.004], [10.3, 1.798, 15.995], [2.151, 7.33, 18.106], [8.904, 0.503, 16.183], [6.555, 9.113, 17.722], [5.115, 0.382, 15.488], [2.007, 6.682, 13.053], [9.339, 7.167, 15.964], [4.222, 8.294, 13.399], [0.214, 3.847, 14.889], [0.678, 7.391, 15.209], [7.741, 3.773, 18.088], [8.298, 5.546, 12.812], [7.516, 0.946, 15.146]]}, "structure_after_r2SCAN": {"cell_angstrom": [10.5, 10.5, 29.0], "elements": "O O O Si O O Si O O Si Si Si O O Si Si O Si O Si O Si Si Si O O Si O Si O O O Si Si O O Si O O Si O O Si O O O O O O O O O O Si O Si Si O O Si O O O O O O O O Si O O O O Hf Hf O O O O O O O O Hf Hf O O Hf O O O Hf O O O O Hf Hf O O O O Hf O Hf O O O Hf O Hf Hf O O O O O Hf Hf Hf O O O Hf Hf O O Hf O Hf O O O Hf O Hf O O O O Hf O Hf O Na O O O O Ta Na Na O Ta Na Na O O Na O", "tags": "0110111100111100010000100000110111010111101111010000110011100111100010102121122122212112121111111122221112222122121112211221221112222211211222111111111111111111", "positions_angstrom": [[9.99, 1.163, 5.587], [7.543, 1.183, 11.069], [5.168, 10.323, 13.243], [6.334, 0.602, 7.377], [10.348, 8.235, 9.494], [10.142, 7.2, 11.802], [8.276, 2.61, 11.306], [0.635, 9.658, 11.512], [8.33, 4.993, 8.079], [7.31, 4.896, 9.344], [10.458, 1.641, 9.502], [4.401, 8.705, 10.084], [8.416, 9.176, 10.965], [1.279, 5.339, 10.616], [10.016, 8.405, 7.968], [2.273, 7.023, 7.197], [2.165, 5.665, 6.299], [2.089, 6.462, 14.52], [5.89, 4.426, 8.663], [10.462, 2.546, 6.376], [2.137, 4.033, 8.368], [7.879, 7.685, 6.154], [5.15, 5.818, 10.937], [8.198, 4.75, 6.463], [9.816, 9.944, 7.467], [5.176, 10.099, 6.825], [4.969, 8.501, 7.047], [7.59, 0.715, 6.358], [5.788, 3.295, 12.788], [6.671, 6.085, 10.259], [8.616, 7.689, 7.591], [7.481, 3.135, 12.664], [0.704, 5.91, 12.058], [9.994, 8.594, 11.01], [2.608, 6.528, 8.722], [7.875, 3.784, 10.29], [9.007, 10.452, 6.142], [10.379, 4.82, 12.815], [3.902, 5.013, 10.283], [7.974, 0.008, 10.052], [2.992, 0.497, 11.849], [3.49, 7.952, 6.602], [4.852, 7.224, 15.982], [2.459, -0.042, 17.677], [9.406, 0.441, 9.512], [5.544, 4.861, 12.209], [8.546, 9.016, 5.39], [9.87, 2.471, 10.835], [6.987, 0.029, 8.742], [0.841, 7.789, 7.246], [8.214, 6.169, 5.62], [1.482, 3.083, 6.015], [4.66, 7.405, 11.119], [4.654, 0.551, 11.959], [6.249, 7.796, 6.309], [5.566, 3.624, 7.264], [2.458, 5.163, 9.545], [5.744, 8.321, 15.278], [1.42, 1.006, 9.81], [2.477, 4.132, 6.784], [10.492, 2.224, 7.959], [5.096, 2.144, 11.838], [5.124, 10.048, 10.67], [2.814, 9.135, 10.036], [4.824, 7.612, 17.598], [5.664, 2.043, 7.577], [4.088, 3.887, 6.636], [4.992, 8.235, 8.636], [1.961, 10.326, 10.804], [6.736, 4.058, 6.216], [3.418, 7.25, 15.099], [9.41, 3.754, 6.033], [3.765, 0.124, 21.282], [9.4, 3.48, 19.152], [2.352, 5.38, 21.767], [5.123, 2.011, 19.594], [10.494, 8.89, 19.685], [8.973, 1.882, 23.246], [8.975, 8.878, 23.248], [2.575, 5.32, 19.723], [1.237, 0.131, 21.482], [6.488, 3.632, 21.482], [0.915, 8.881, 23.294], [6.632, 5.194, 17.774], [10.269, 0.13, 22.874], [0.498, 3.458, 17.791], [7.865, 8.844, 19.548], [2.353, 8.88, 21.767], [5.292, 3.361, 17.384], [8.974, 5.382, 23.249], [2.761, 2.225, 16.15], [1.014, 5.414, 17.62], [8.241, 6.658, 14.361], [10.368, 1.67, 19.232], [7.737, 5.495, 19.593], [5.318, 5.638, 16.091], [9.009, 7.118, 19.158], [1.205, 1.611, 17.332], [9.016, 7.125, 21.289], [3.723, 8.878, 23.24], [9.017, 0.126, 21.291], [0.914, 1.881, 23.295], [1.269, 8.832, 18.184], [5.139, 5.363, 19.141], [3.742, 6.92, 19.147], [6.489, 0.133, 21.481], [3.763, 3.628, 21.284], [1.235, 3.63, 21.479], [5.016, 7.13, 22.868], [10.088, 5.253, 16.179], [7.605, 8.882, 21.774], [2.351, 1.882, 21.766], [5.161, 3.249, 14.261], [6.162, 1.881, 23.295], [10.32, 7.438, 17.597], [7.907, 6.749, 17.284], [10.27, 5.391, 19.224], [5.016, 0.13, 22.867], [10.269, 3.63, 22.873], [9.22, 0.019, 19.223], [8.002, 0.452, 17.524], [1.238, 7.13, 21.481], [6.49, 7.132, 21.483], [3.869, 3.692, 19.132], [5.016, 3.63, 22.868], [6.163, 5.38, 23.296], [5.311, 0.253, 17.764], [3.861, 3.811, 15.789], [2.952, 4.504, 17.498], [7.603, 1.882, 21.773], [3.721, 1.879, 23.237], [3.723, 5.382, 23.238], [0.916, 5.379, 23.293], [10.268, 7.13, 22.873], [2.317, 4.919, 14.976], [6.5, 1.853, 18.17], [3.765, 7.126, 21.282], [2.914, 8.879, 19.611], [2.604, 1.978, 19.356], [9.014, 3.629, 21.291], [7.604, 5.381, 21.775], [6.163, 8.883, 23.295], [3.837, 0.339, 19.111], [9.152, 8.98, 15.457], [7.232, 9.11, 13.808], [10.455, -0.218, 17.491], [7.869, 1.805, 19.689], [10.441, 1.576, 15.684], [2.258, 7.092, 17.813], [9.029, 0.302, 15.875], [6.68, 8.907, 17.418], [5.188, 0.242, 15.362], [2.031, 6.526, 12.87], [9.371, 6.962, 15.699], [4.254, 8.32, 13.317], [0.223, 3.632, 14.627], [0.767, 7.226, 15.036], [7.863, 3.55, 17.77], [8.236, 5.471, 12.583], [7.649, 0.773, 14.842]]}, "run_times": ["melt and quench of 2 cells with the learned potential PET-MAD, 64 runs (160 atoms): 1,994 to 6,026 s each on 4 vCPUs (AMD EPYC, Intel Xeon).", "r²SCAN relaxation, 127 runs (160 atoms): 106 to 1,113 s each on 16 vCPUs (AMD EPYC, Intel Xeon).", "HSE06 single point, 4 runs (160 atoms): 590 to 739 s each on 16 vCPUs (AMD EPYC, Intel Xeon)."]}